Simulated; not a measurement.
{"formula": "Tl2NiMn2O6", "space_group": "R-3", "property": "a calculation that gave no result", "of": {"calculation": "the peeling of one layer"}, "method": {"name": "the peeling of one layer, for the crystal as relaxed in r²SCAN+U+rVV10 (U = 2.4 eV on Ni and 1.7 eV on Mn)", "program": "The DFT code for the ground state"}, "notes": ["The remaining notes are on the crystal's structure and ground state.", "In our tests on oxides, the gap in r²SCAN with a U missed measured ones by 0.5 eV on average, and was about as often too wide as too narrow.", "r²SCAN+U+rVV10 can choose the wrong magnetic order, or give one to a crystal that really has none."], "caution": "Some of these results are doubtful; see the notes after them.", "structure": {"cell": {"a": 4.997, "c": 22.272}, "sites": [["Tl", "6c", 0, 0, 0.1275], ["Ni", "3a", 0, 0, 0], ["Mn", "6c", 0, 0, 0.3333], ["O", "18f", 0, 0.3545, 0.9542]], "relaxed_in": "r²SCAN+U+rVV10 (U = 2.4 eV on Ni and 1.7 eV on Mn)", "starting_structure": "a calculated one, made by putting other elements into a structure from the Materials Project or the Crystallography Open Database and relaxing it with the learned potential PET-OMat"}, "ground_state": {"method": "r²SCAN+U+rVV10", "program": "dft", "energy_above_hull_meV_per_atom": 8, "magnetic_order": "ferrimagnetic", "kind_of_order_is_decided_in_this_method": false}, "notes_on_the_results": {"notes": ["Those differ slightly, which adds to the error of any difference between the runs, and can by itself fail a check.", "One of the crystal's layers was to be taken out into vacuum, but the free layer's band gap or moments differ so much from the crystal's that its magnetic electrons may have settled in another state, so the two energies aren't compared.", "The remaining notes are on the crystal's structure and ground state.", "The magnetic order is undecided, since the lowest states are too close to rank with confidence.", "The gap depends on the order: in r²SCAN+U+rVV10 and on the same k-points, another state, with opposed spins and no net moment, has a gap that is 0.15 eV wider."]}, "run_times": {"this_calculation": ["r²SCAN+U+rVV10 single point, 2 runs (11 atoms, spin-polarised): 12 s (25 k-points, cell with vacuum) and 24 s (100 k-points) on 4 vCPUs (Intel Xeon).", "r²SCAN+U+rVV10 single point (11 atoms, 25 k-points, spin-polarised, cell with vacuum): 43 s on 16 vCPUs (Intel Xeon).", "Together these used 14 vCPU-minutes."]}}